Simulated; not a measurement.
{"formula": "C18H13ClN2O", "space_group": "P-1", "property": "orbital make-up of the electronic states", "method": {"name": "r²SCAN+rVV10, with Löwdin's projections of the states", "program": "our DFT code", "known_error": "In our tests on 61 crystals, our DFT code and VASP agreed within 0.05 eV on a centre and 1 point on a share nine times in ten, but another choice of orbitals often changes a share by 10 to 60% of itself, and typically moves a centre by 0.1 eV, or by 0.3 for an early metal's d and 0.7 for a metal's p."}, "notes": ["Our DFT code projects the states on free atoms' orbitals, made orthogonal by Löwdin's method, and our own script averages over energy, so counts and shares are approximate.", "A shell's centre is the mean energy of the middle 80% of its filled states, over all its element's atoms, and its marks are the means around their 10% and 90% points. Its count includes its share of the bonds, so a formally empty shell has one too.", "What a shell has below the lowest energy that is counted, as in the 2s bands of N, O and F, is left out, so its count can be short.", "Energies are from the valence-band top, and states are counted down to −12 eV. A shell may have gaps between its marks, so its centre is a mean and needn't be a level. Weight in a distant band can pull a mark far out, and the centre too.", "The shares of the highest filled and the lowest empty state are means over any states that are degenerate with them. Those within 0.3 eV can differ, since a flatter band nearby can outweigh that state.", "The rest of the states lies in shells that aren't named, such as most elements' outer s, or in no orbital, as between the atoms."], "caution": "The crystal's structure or ground state is in some doubt; see the notes after the results.", "values": {"filled_shells": {"C 2p": {"electrons_per_atom": 2.8, "centre_eV": -4.9, "lower_mark_eV": -9.6, "upper_mark_eV": -1.1}, "H 1s": {"electrons_per_atom": 0.7, "centre_eV": -5.67, "lower_mark_eV": -9.9, "upper_mark_eV": -3.1}, "O 2p": {"electrons_per_atom": 4.6, "centre_eV": -3.23, "lower_mark_eV": -6.7, "upper_mark_eV": -0.6}, "N 2p": {"electrons_per_atom": 3.4, "centre_eV": -3.71, "lower_mark_eV": -7.6, "upper_mark_eV": -1.4}, "Cl 3p": {"electrons_per_atom": 5.1, "centre_eV": -3.34, "lower_mark_eV": -6.7, "upper_mark_eV": -1.7}}, "shares_within_0.3_eV_of_the_valence_band_top_percent": {"C 2p": 79, "Cl 3p": 10, "O 2p": 9, "N 2p": 1, "the rest": 1}, "shares_within_0.3_eV_of_the_conduction_band_bottom_percent": {"C 2p": 57, "N 2p": 30, "O 2p": 10, "H 1s": 1, "the rest": 2}, "shares_of_the_highest_filled_state_percent": {"C 2p": 82, "Cl 3p": 10, "O 2p": 5, "N 2p": 2, "the rest": 1}, "shares_of_the_lowest_empty_state_percent": {"C 2p": 58, "N 2p": 30, "O 2p": 9, "H 1s": 1, "the rest": 2}}, "structure": {"cell": {"a": 3.765, "b": 11.486, "c": 16.423, "alpha": 86.15, "beta": 85.59, "gamma": 87.95}, "sites": [["C", "2i", 0.0304, 0.4121, 0.2348], ["C", "2i", 0.0346, 0.331, 0.095], ["C", "2i", 0.0416, 0.257, 0.9551], ["C", "2i", 0.0733, 0.9005, 0.1606], ["C", "2i", 0.1045, 0.201, 0.8146], ["C", "2i", 0.1243, 0.3387, 0.0136], ["C", "2i", 0.1419, 0.8457, 0.0224], ["C", "2i", 0.1504, 0.4197, 0.1452], ["C", "2i", 0.1547, 0.5073, 0.2771], ["C", "2i", 0.1614, 0.279, 0.8727], ["C", "2i", 0.1984, 0.9246, 0.0795], ["C", "2i", 0.2613, 0.6288, 0.587], ["C", "2i", 0.2732, 0.6999, 0.6534], ["C", "2i", 0.3133, 0.181, 0.5889], ["C", "2i", 0.3944, 0.6685, 0.5099], ["C", "2i", 0.4265, 0.8099, 0.6389], ["C", "2i", 0.443, 0.1511, 0.4388], ["C", "2i", 0.4566, 0.2211, 0.5047], ["H", "2i", 0.1236, 0.7381, 0.8744], ["H", "2i", 0.132, 0.2475, 0.6151], ["H", "2i", 0.1516, 0.5428, 0.5958], ["H", "2i", 0.2008, 0.2186, 0.7514], ["H", "2i", 0.1721, 0.0997, 0.5891], ["H", "2i", 0.2381, 0.8644, 0.9591], ["H", "2i", 0.2803, 0.4127, 0.9889], ["H", "2i", 0.3097, 0.3569, 0.8548], ["H", "2i", 0.337, 1.0044, 0.0623], ["H", "2i", 0.3233, 0.0662, 0.4484], ["H", "2i", 0.3841, 0.6136, 0.4588], ["H", "2i", 0.4358, 0.863, 0.6906], ["H", "2i", 0.5287, 0.1667, 0.63], ["O", "2i", 0.3447, 0.5001, 0.1197], ["N", "2i", 0.1513, 0.6748, 0.7339], ["N", "2i", 0.2614, 0.5835, 0.3099], ["Cl", "2i", 0.1432, 1.0012, 0.2315]], "relaxed_in": "r²SCAN+rVV10", "starting_structure": "a measured one from the Crystallography Open Database"}, "ground_state": {"method": "r²SCAN+rVV10", "program": "our DFT code", "energy_above_hull_meV_per_atom": 294, "magnetic_order": "none"}, "notes_on_the_results": {"notes": ["The remaining notes are on the crystal's structure and ground state.", "Its volume ends 8% smaller than in the measured structure from which it began. The calculation leaves out thermal and zero-point expansion.", "In our tests on crystals of molecules, so narrow a gap in r²SCAN+rVV10 was typically 25 to 40% narrower than HSE06's, which may itself be too narrow."]}, "run_times": {"this_property": ["Our DFT code, r²SCAN+rVV10 single point with density of states (70 atoms, 63 k-points, 300-point k-mesh for the density of states): 9.4 min on 16 vCPUs (Intel Xeon)."]}}